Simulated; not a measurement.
{"formula": "Cr2MnSi6", "space_group": "C222", "property": "plasma frequency and Fermi velocity", "method": {"name": "r²SCAN", "program": "The DFT code and BoltzTraP2 26.3.1", "known_error": "In our tests on 28 metals, its plasma frequencies missed the measured ones by 13% in the median and were mostly too high, most of all in the magnets Fe and FeSn, at 1.7 and 2.6 times the measured."}, "notes": ["BoltzTraP2 interpolated the bands from 823 irreducible k-points. The sums over the Fermi surface are at 300 K, without spin–orbit coupling. The plasma frequency is Drude's, unscreened. All electrons are taken to have one mean free path λ, which isn't calculated. Correlations that make electrons heavier are left out.", "These are the figures of the magnetic order that is given, and can change much with that order.", "The remaining notes are on the crystal's structure and ground state.", "r²SCAN puts the magnetic metals Cr, Fe and Co too low in energy beside many of their compounds, so one that has been made can seem unstable, most of all where that element is among its competing phases.", "r²SCAN can give a metal moments that are too large, or that the real one lacks, and can choose the wrong order."], "caution": "Some of these results are doubtful; see the notes after them.", "values": {"plasma_frequency_eV": 1.03, "rms_fermi_velocity_1e5_m_per_s": 1.31, "resistivity_times_mean_free_path_1e-16_ohm_m2": 64.6, "lowest_plasma_frequency_eV": 0.77, "highest_plasma_frequency_eV": 1.17, "resistivity_times_mean_free_path_along_best_axis_1e-16_ohm_m2": 51.1, "resistivity_times_mean_free_path_along_worst_axis_1e-16_ohm_m2": 109}, "structure": {"cell": {"a": 4.339, "b": 7.589, "c": 6.336}, "sites": [["Cr", "4k", 0.25, 0.25, 0.6648], ["Mn", "2a", 0, 0, 0], ["Si", "4g", 0, 0.3333, 0], ["Si", "8l", 0.2497, 0.0837, 0.3337]], "relaxed_in": "r²SCAN", "starting_structure": "a calculated one from the Alexandria database"}, "ground_state": {"method": "r²SCAN", "program": "dft", "energy_above_hull_meV_per_atom": 69, "magnetic_order": "antiferromagnetic", "kind_of_order_is_decided_in_this_method": false}, "notes_on_the_results": {"notes": ["The plasma frequency is 1.17 eV along b, 1.09 along a and 0.77 along c, with a root mean square of 1.03. On their own k-mesh, these sums have 0.27 states per eV and atom at the Fermi level.", "The resistivity times λ is 51.1 × 10⁻¹⁶ Ω m² along b, 56.4 along a and 109 along c, with a harmonic mean of 64.6.", "In this method it has few carriers, whose number rests on a slight overlap of the bands, so these figures are only rough.", "The remaining notes are on the crystal's structure and ground state.", "The magnetic order is undecided, since the lowest states are too close to rank with confidence.", "In its magnetic order, a distortion shifts atoms by up to 0.02 Å, which is averaged out in the structure that is given."]}, "run_times": {"this_property": ["r²SCAN single point with band energies, 6 runs (18 atoms, 480 k-points, spin-polarised): from 54 s (bands at 109 k-points) to 1.7 min (bands at 411 k-points) on 16 vCPUs (AMD EPYC), summing to 8.8 min.", "BoltzTraP2, band interpolation and Boltzmann transport, 3 runs (18 atoms, 8 bands): from 4 s (109 irreducible k-points) to 7 s (823 irreducible k-points) on 4 vCPUs (AMD EPYC), summing to 15 s.", "Together these used 2.4 vCPU-hours."]}}